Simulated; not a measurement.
{"formula": "Ag2GaBSe4", "space_group": "I-4", "property": "point defect", "of": {"defect": "Ag vacancy", "site": ["Ag", "2c", 0, 0.5, 0.25]}, "method": {"name": "DD-RSH-CAM supercell at one k-point, with the atoms held where r²SCAN left them after a search in PBEsol, and corrected for its size", "program": "VASP 6.6.1, with our DFT code for the band gap and the permittivities, and pydefect 0.10.1 for the correction", "known_error": "This sort of defect wasn't checked systematically, but donors' levels deeper than 0.1 eV were 0.4 eV from measured ones on average, and anion vacancies' 0.2 eV."}, "notes": ["A shallow level's depth isn't the hybrid's own, since the model takes its mass and permittivity from the study in r²SCAN.", "The remaining notes are on the crystal's structure and ground state.", "r²SCAN puts Cu's and Ag's filled d levels too high, so such a compound's gap is typically 0.6 to 1.1 eV too narrow, and can close."], "caution": "Some of these results are doubtful; see the notes after them.", "values": {"host_band_gap_eV": 2.29, "stable_charges": [0, -1], "transition_levels": [{"charges": "0/-1", "above_valence_band_eV": 0.06, "below_conduction_band_eV": 2.23, "kind": "shallow acceptor"}]}, "structure": {"cell": {"a": 5.883, "c": 10.154}, "sites": [["Ag", "2a", 0, 0, 0], ["Ag", "2c", 0, 0.5, 0.25], ["Ga", "2b", 0, 0, 0.5], ["B", "2d", 0, 0.5, 0.75], ["Se", "8g", 0.1935, 0.2786, 0.6366]], "relaxed_in": "r²SCAN", "starting_structure": "a calculated one from the Alexandria database"}, "ground_state": {"method": "r²SCAN", "program": "our DFT code", "energy_above_hull_meV_per_atom": 29, "magnetic_order": "none"}, "notes_on_the_results": {"notes": ["Charges from +1 to −1 were calculated, in a supercell of 48 atoms whose images lie 10.6 Å apart. There, at one mean-value k-point, away from Γ, VASP relaxed seven defect structures with PBEsol, and then, with r²SCAN, the best at each charge that the defect held. A relaxation stops, often at its first step in the second functional, once it is predicted to gain under 4 meV more in the first or 8 meV in the second, and that gain is counted. One that runs out of steps may have up to 50 meV left. The size correction (after Kumagai and Oba) uses a static permittivity of 10.1 to 11.0 by axis. Of two sites it is on the one that is lowest at a charge of −1, by 0.10 eV in PBEsol. Its other charges were started only there, and on another site its levels may differ.", "VASP then ran DD-RSH-CAM on two of the defect's structures and on the perfect cell, with the atoms held. Those are the states that were stable in r²SCAN or might become so, and the hybrid hasn't tested any other charge. The valence-band top is the perfect cell's highest level, moved by r²SCAN's step from its k-point to the true top, and the gap of 2.3 eV is DD-RSH-CAM's by our DFT code. DD-RSH-CAM's share of exact exchange falls from 100% at short range to 13% at long range, which is the inverse of the crystal's electronic permittivity, and is half way between at 0.4 Å.", "As the Fermi level rises through the gap, the defect's charge goes from 0 to −1. (0/−1) is shallow: no deeper state of its hole was found, and a hydrogen-like model with a calculated band mass of 0.5 free-electron masses binds it by roughly 0.059 eV. No positive state was found to be stable in the gap.", "Counting from the valence-band top, the study from r²SCAN's energies, in HSE06's gap of 1.9 eV, has (0/−1) shallow, about 0.059 eV from the valence-band top by a hydrogen-like model.", "At a charge of −1, its 4 nearest Se (at first 2.70 Å away) move about 0.15 Å inwards.", "In DD-RSH-CAM some of the charge is in a band at a charge of 0, so that state is left out.", "These further numbers aren't settled. A state at a charge of 0 isn't counted, since some of the charge is in a band. If it is counted, then by DD-RSH-CAM's own states, at 0 and −1, (0/−1) lies 0.31 eV above the valence-band top. The energy of so spread a hole depends on the cell. At its one k-point, the perfect crystal's highest filled level lies 0.03 eV below the valence-band top, and the hole gains up to 0.23 eV by exchange with itself."]}, "run_times": {"this_property": ["Our DFT code, r²SCAN DFPT permittivity and Born charges with their ground state (8 atoms, 128 k-points, 432-point k-mesh for the density and further k-points of its own for the field's response): 3.4 min on 4 vCPUs (Intel Xeon 6975P-C).", "Our DFT code, RPA@r²SCAN dielectric matrix at one q-point with its ground state (8 atoms, 4 k-points, 733 empty bands, 150 eV screening cutoff): 17 s on 16 vCPUs (AMD EPYC).", "Our DFT code, DD-RSH-CAM single point (8 atoms, 5×5×5 k-mesh): 72 s on 16 vCPUs (AMD EPYC).", "Our DFT code, DD-RSH-CAM's screened stand-in single point with band energies (8 atoms, 5×5×5 k-mesh, bands at 1 k-point): 95 s on 16 vCPUs (AMD EPYC).", "Our DFT code, r²SCAN single point (8 atoms, 4×4×4 k-mesh): 5 s on 4 vCPUs (AMD EPYC 9R45).", "Our DFT code, HSE06 single point with band energies (8 atoms, 5×5×5 k-mesh, bands at 1 k-point): 82 s on 16 vCPUs (AMD EPYC).", "Our DFT code, r²SCAN single point with band energies (8 atoms, 5×5×5 k-mesh, bands at 4 k-points): 12 s on 4 vCPUs (AMD EPYC).", "Our DFT code, r²SCAN DFPT Γ-point phonons, permittivity and Born charges with their ground state (8 atoms, 128 k-points, 432-point k-mesh for the density and further k-points of its own for the field's response): 77 s on 16 vCPUs (AMD EPYC).", "pydefect, finite-size charge corrections, 7 runs: 2 to 3 s each on 4 vCPUs (AMD EPYC), summing to 18 s.", "Its runs, timed or not, include those on the perfect crystal, and the semilocal search for the defect's structures."]}}